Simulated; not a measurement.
{"formula": "TiRh", "space_group": "P4/mmm", "property": "formation and cohesive energy", "units": {"formation energy": "eV per atom", "cohesive energy": "eV per atom"}, "notes": ["These energies are for 0 K, without zero-point motion, and without spin–orbit coupling unless their method names it.", "The starting structure is a calculated one from the Materials Project, with 2 atoms in the primitive cell.", "Each ground state has the lowest of a few collinear magnetic orders, which needn't be the real crystal's.", "A method without structure_from relaxed the crystal itself. Its time sums all of its runs on this crystal, with any search of magnetic orders. A method with structure_from starts from that ground state, whose runs its time leaves out, and so does one with relaxed_again_from, which then relaxes the crystal by its own method. Runs on elements and free atoms, which many crystals share, are mostly left out too. Machines differ, so like runs' times can differ severalfold. K-points are counted before symmetry."], "calculated": {"the local density approximation": [{"method": "LDA", "program": "our DFT code", "notes": ["Its PAW files were made for PBE, and in tests two programs' LDA formation energies typically differed by 0.01 eV per atom, and by 0.02 in oxides."], "values": {"formation energy": -0.749}, "magnetic_order": "none", "vCPU_hours": 0.11, "longest_run": "Our DFT code, LDA relaxation (2 atoms, 7,168 k-points, 5 steps): 12 s on 4 vCPUs (AMD EPYC)"}], "GGAs": [{"method": "AM05", "program": "VASP 6.6.1", "values": {"formation energy": -0.727}, "magnetic_order": "none"}, {"method": "BLYP", "program": "our DFT code", "values": {"formation energy": -0.765}, "magnetic_order": "none", "vCPU_hours": 0.11, "longest_run": "Our DFT code, BLYP relaxation (2 atoms, 6,292 k-points, 5 steps): 10 s on 4 vCPUs (AMD EPYC)"}, {"method": "PBE", "program": "our DFT code", "values": {"formation energy": -0.739}, "magnetic_order": "none", "vCPU_hours": 0.1, "longest_run": "Our DFT code, PBE relaxation (2 atoms, 6,656 k-points, 6 steps): 10 s on 4 vCPUs (Intel Xeon)"}, {"method": "PBEsol", "program": "our DFT code", "values": {"formation energy": -0.741}, "magnetic_order": "none", "vCPU_hours": 0.12, "longest_run": "Our DFT code, PBEsol relaxation (2 atoms, 7,220 k-points, 4 steps): 11 s on 4 vCPUs (AMD EPYC)"}, {"method": "revPBE", "program": "our DFT code", "values": {"formation energy": -0.733}, "magnetic_order": "none", "vCPU_hours": 0.11, "longest_run": "Our DFT code, revPBE relaxation (2 atoms, 6,656 k-points, 6 steps): 11 s on 4 vCPUs (AMD EPYC)"}, {"method": "RPBE", "program": "our DFT code", "values": {"formation energy": -0.73}, "magnetic_order": "none", "vCPU_hours": 0.11, "longest_run": "Our DFT code, RPBE relaxation (2 atoms, 6,656 k-points, 6 steps): 13 s on 4 vCPUs (Intel Xeon)"}], "GGAs with dispersion forces": [{"method": "BEEF-vdW", "program": "VASP 6.6.1", "values": {"formation energy": -0.727}, "magnetic_order": "none"}, {"method": "optB86b-vdW", "program": "VASP 6.6.1", "values": {"formation energy": -0.746}, "magnetic_order": "none"}, {"method": "optB88-vdW", "program": "VASP 6.6.1", "values": {"formation energy": -0.763}, "magnetic_order": "none"}, {"method": "PBE+D3", "program": "our DFT code", "values": {"formation energy": -0.757}, "magnetic_order": "none", "vCPU_hours": 0.12, "longest_run": "Our DFT code, PBE+D3 relaxation (2 atoms, 7,220 k-points, 4 steps): 10 s on 4 vCPUs (AMD EPYC)"}, {"method": "rev-vdW-DF2", "program": "VASP 6.6.1", "values": {"formation energy": -0.746}, "magnetic_order": "none"}, {"method": "revPBE+D3", "program": "our DFT code", "values": {"formation energy": -0.769}, "magnetic_order": "none", "vCPU_hours": 0.12, "longest_run": "Our DFT code, revPBE+D3 relaxation (2 atoms, 7,168 k-points, 4 steps): 10 s on 4 vCPUs (Intel Xeon)"}, {"method": "rVV10", "program": "VASP 6.6.1", "values": {"formation energy": -0.726}, "magnetic_order": "none"}, {"method": "vdW-DF-cx", "program": "VASP 6.6.1", "values": {"formation energy": -0.743}, "magnetic_order": "none"}, {"method": "vdW-DF2", "program": "VASP 6.6.1", "values": {"formation energy": -0.734}, "magnetic_order": "none"}, {"method": "vdW-DF3-opt2", "program": "VASP 6.6.1", "values": {"formation energy": -0.746}, "magnetic_order": "none"}], "meta-GGAs": [{"method": "LAK", "program": "VASP 6.6.1", "notes": ["Its formation energy is from ω-Ti (space group P6/mmm, ferrimagnetic in LAK, unlike the real metal; LAK puts this form 16 meV per atom lower than hcp Ti) and fcc Rh (space group Fm-3m)."], "values": {"formation energy": -0.758}, "magnetic_order": "antiferromagnetic, undecided"}, {"method": "MS2", "program": "VASP 6.6.1", "values": {"formation energy": -0.762}, "magnetic_order": "none"}, {"method": "OFR2", "program": "VASP 6.6.1", "notes": ["In our tests this functional took one or more elements, which it isn't run on, to energies that seem too low by over 0.1 eV per atom. A compound could do the same."], "values": {"formation energy": -0.752}, "magnetic_order": "none"}, {"method": "revTPSS", "program": "VASP 6.6.1", "notes": ["In our tests this functional took one or more elements, which it isn't run on, to energies that seem too low by over 0.1 eV per atom. A compound could do the same."], "values": {"formation energy": -0.73}, "magnetic_order": "none"}, {"method": "r²SCAN", "program": "our DFT code", "notes": ["Its formation energy is from ω-Ti (space group P6/mmm, lower in r²SCAN than its usual form) and fcc Rh (space group Fm-3m)."], "values": {"formation energy": -0.79, "cohesive energy": 5.85}, "magnetic_order": "antiferromagnetic, undecided", "vCPU_hours": 0.26, "longest_run": "Our DFT code, r²SCAN relaxation (4 atoms, 3,388 k-points, spin-polarised, 5 steps): 33 s on 4 vCPUs (Intel Xeon 6975P-C)"}, {"method": "r²SCAN", "program": "VASP 6.6.1", "notes": ["Its formation energy is from ω-Ti (space group P6/mmm, lower in r²SCAN than its usual form) and fcc Rh (space group Fm-3m)."], "values": {"formation energy": -0.795, "cohesive energy": 5.84}, "magnetic_order": "antiferromagnetic, undecided"}, {"method": "r²SCAN+D3", "program": "our DFT code", "values": {"formation energy": -0.801}, "magnetic_order": "antiferromagnetic, undecided", "vCPU_hours": 0.24, "longest_run": "Our DFT code, r²SCAN+D3 relaxation (2 atoms, 7,220 k-points, 6 steps): 16 s on 4 vCPUs (Intel Xeon)"}, {"method": "r²SCAN+D4", "program": "our DFT code", "values": {"formation energy": -0.778}, "magnetic_order": "antiferromagnetic, undecided", "vCPU_hours": 0.32, "longest_run": "Our DFT code, r²SCAN+D4 relaxation (4 atoms, 3,610 k-points, spin-polarised, 5 steps): 23 s on 16 vCPUs (Intel Xeon)"}, {"method": "r²SCAN+rVV10", "program": "our DFT code", "notes": ["Its formation energy is from ω-Ti (space group P6/mmm, lower in r²SCAN+rVV10 than its usual form) and fcc Rh (space group Fm-3m)."], "values": {"formation energy": -0.786, "cohesive energy": 6.16}, "magnetic_order": "antiferromagnetic, undecided", "vCPU_hours": 0.35, "longest_run": "Our DFT code, r²SCAN+rVV10 single point with band energies (4 atoms, 3,610 k-points, bands at 325 k-points, spin-polarised): 23 s on 16 vCPUs (AMD EPYC)"}, {"method": "SCAN", "program": "VASP 6.6.1", "notes": ["Its formation energy is from ω-Ti (space group P6/mmm, ferrimagnetic in SCAN, unlike the real metal; SCAN puts this form 27 meV per atom lower than hcp Ti) and fcc Rh (space group Fm-3m)."], "values": {"formation energy": -0.885}, "magnetic_order": "none"}], "hybrid functionals": [{"method": "HSE06", "program": "our DFT code", "values": {"formation energy": -0.893}, "magnetic_order": "antiferromagnetic, undecided", "vCPU_hours": 7.3, "longest_run": "Our DFT code, HSE06 relaxation (4 atoms, 1,014 k-points, spin-polarised, 4 steps): 15 min on 16 vCPUs (Intel Xeon)", "notes_on_the_results": {"notes": ["Its formation energy is from ω-Ti (space group P6/mmm, ferrimagnetic in the lowest state that our search found in HSE06, unlike the real metal; HSE06 puts this form 38 meV per atom lower than hcp Ti) and fcc Rh (space group Fm-3m)."]}}, {"method": "HSE06+D3", "program": "our DFT code", "values": {"formation energy": -0.929}, "magnetic_order": "antiferromagnetic, undecided", "vCPU_hours": 8.7, "longest_run": "Our DFT code, HSE06+D3 relaxation (4 atoms, 1,014 k-points, spin-polarised, 6 steps): 19 min on 16 vCPUs (AMD EPYC)", "notes_on_the_results": {"notes": ["Its formation energy is from ω-Ti (space group P6/mmm, ferrimagnetic in the lowest state that our search found in HSE06+D3, unlike the real metal; HSE06+D3 puts this form 37 meV per atom lower than hcp Ti) and fcc Rh (space group Fm-3m)."]}}, {"method": "HSEsol", "program": "our DFT code", "values": {"formation energy": -0.901}, "magnetic_order": "antiferromagnetic, undecided", "vCPU_hours": 8.8, "longest_run": "Our DFT code, HSEsol relaxation (2 atoms, 2,028 k-points, 5 steps): 14 min on 16 vCPUs (Intel Xeon)", "notes_on_the_results": {"notes": ["Its formation energy is from ω-Ti (space group P6/mmm, ferrimagnetic in the lowest state that our search found in HSEsol, unlike the real metal; HSEsol puts this form 27 meV per atom lower than hcp Ti) and fcc Rh (space group Fm-3m)."]}}, {"method": "r²SCAN0", "program": "our DFT code", "values": {"formation energy": -0.959}, "magnetic_order": "antiferromagnetic, undecided", "vCPU_hours": 12, "longest_run": "Our DFT code, r²SCAN0 single point (4 atoms, 1,014 k-points, spin-polarised): 24 min on 16 vCPUs (Intel Xeon)", "notes_on_the_results": {"notes": ["Its formation energy is from ω-Ti (space group P6/mmm, ferrimagnetic in the lowest state that our search found in r²SCAN0, unlike the real metal; r²SCAN0 puts this form 99 meV per atom lower than hcp Ti) and fcc Rh (space group Fm-3m)."]}}, {"method": "r²SCANh", "program": "our DFT code", "values": {"formation energy": -0.873}, "magnetic_order": "ferromagnetic, undecided", "vCPU_hours": 15, "longest_run": "Our DFT code, r²SCANh relaxation (4 atoms, 1,014 k-points, spin-polarised, 12 steps): 44 min on 16 vCPUs (AMD EPYC)", "notes_on_the_results": {"notes": ["Its relaxed structure has 4 atoms in the primitive cell, where the starting one has 2.", "Its formation energy is from ω-Ti (space group P6/mmm, ferrimagnetic in the lowest state that our search found in r²SCANh, unlike the real metal; r²SCANh puts this form 41 meV per atom lower than hcp Ti) and fcc Rh (space group Fm-3m)."]}}]}}